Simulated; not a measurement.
{"material": "amorphous La₄₇Al₂₈Hf₂₅ oxide", "nominal_atomic_percent": {"Al": 10.67, "Hf": 9.52, "La": 17.9, "O": 61.9}, "how_its_cells_were_made": "The learned potential PET-MAD-S 1.6 cooled 6 melts of about 98 atoms (starting temperature 4100 to 4500 K) at 91 to 98 K/ps, with its pressure corrected to DFT's, to 45% of their starting temperature, and then to 300 K in a few ps. VASP, in r²SCAN+rVV10 without spin, then relaxed each glass's atoms and volume at 0 K. Springs kept the hot anions from pairing. So fast a quench leaves more disorder than a real glass has, and the composition may really crystallise or unmix.", "cell": "Number 5 of 6. One cell's values scatter about the glass's.", "atoms_in_the_cell": {"Al": 10, "Hf": 10, "La": 18, "O": 62}, "structure": {"method": "A learned potential's quench, last relaxed in r²SCAN+rVV10 by our DFT code.", "cubic_cell_side_angstrom": 11.359, "positions_angstrom": {"Al": [[4.28, 9.01, 10.07], [4.92, 0.62, 10.65], [8.4, 4.77, 7.53], [10.99, 10.12, 3.66], [4.11, 9.55, 7.18], [10.74, 10.6, 9.69], [1.04, 6.01, 11.11], [2.53, 4.74, 2.54], [10.41, 9.5, 6.73], [3.42, 3.04, 9.81]], "Hf": [[7.41, 10.29, 6.54], [2.75, 10.5, 4.04], [8.12, 0.92, 10.55], [1.62, 9.31, 0.91], [5.16, 1.13, 4.55], [9.9, 4.48, 3.33], [0.82, 1.98, 4.05], [2.89, 1.67, 1.64], [6.74, 4.55, 5.09], [7.12, 6.85, 1.93]], "La": [[4.3, 6.14, 0.22], [8.59, 1.1, 4.0], [7.7, 7.97, 9.25], [9.53, 9.12, 0.99], [4.09, 5.9, 8.04], [2.28, 0.94, 7.61], [1.14, 7.11, 5.11], [5.97, 10.18, 1.84], [1.21, 8.33, 9.06], [8.96, 5.03, 11.29], [6.0, 1.82, 7.88], [11.35, 2.46, 11.34], [10.03, 1.54, 7.52], [4.73, 7.49, 4.45], [8.7, 7.55, 4.75], [0.72, 4.43, 8.14], [3.24, 3.82, 5.4], [6.15, 3.01, 1.68]], "O": [[3.11, 8.42, 11.26], [6.47, 5.18, 0.92], [2.08, 5.57, 1.08], [8.01, 3.67, 3.63], [10.67, 9.0, 4.97], [6.8, 0.73, 5.7], [0.76, 10.3, 10.78], [6.28, 1.65, 10.31], [8.76, 8.85, 7.18], [3.11, 1.4, 3.76], [7.19, 3.57, 6.94], [1.31, 2.29, 5.99], [5.19, 7.54, 9.66], [6.68, 6.21, 3.86], [8.17, 5.74, 6.07], [9.62, 9.3, 9.94], [4.03, 7.89, 6.68], [10.66, 5.95, 4.47], [6.86, 9.02, 5.2], [5.29, 7.74, 1.86], [9.69, 10.91, 2.85], [7.83, 8.66, 2.54], [4.53, 4.34, 10.14], [5.44, 3.14, 4.24], [2.37, 2.53, 11.17], [5.23, 10.28, 10.76], [11.25, 4.83, 10.45], [7.85, 10.84, 0.48], [2.59, 8.59, 3.88], [2.65, 10.77, 1.87], [2.11, 5.6, 6.6], [8.16, 5.72, 8.99], [8.96, 6.01, 2.32], [0.23, 9.11, 2.34], [5.08, 5.31, 5.98], [10.5, 3.97, 1.57], [4.28, 1.72, 6.32], [0.82, 11.25, 4.31], [4.68, 1.06, 0.95], [10.34, 2.61, 4.35], [3.74, 3.54, 1.98], [3.22, 5.79, 3.76], [10.11, 0.79, 10.12], [2.97, 3.51, 8.16], [3.92, 1.32, 9.38], [8.06, 7.36, 0.09], [6.52, 1.0, 2.94], [9.38, 11.09, 6.01], [5.72, 10.19, 7.62], [7.99, 0.62, 8.45], [11.26, 10.59, 7.98], [9.86, 3.84, 7.65], [0.43, 7.64, 11.35], [8.53, 2.66, 0.08], [4.76, 10.56, 3.9], [0.56, 2.17, 8.76], [3.25, 9.6, 8.74], [3.07, 10.51, 6.1], [2.1, 6.19, 9.63], [0.12, 8.03, 7.17], [1.45, 3.84, 3.59], [0.91, 1.62, 1.98]]}}, "density": {"method": "The volume that VASP's r²SCAN+rVV10 gave after the learned potential's quench.", "known_error": "It was 4% from the measured density (root mean square) in 45 oxide glasses and dense films.", "g_per_cm3": 6.28}, "thermal_conductivity": {"method": "Calculated by the harmonic theory of Allen and Feldman, in r²SCAN+rVV10 without spin, by our plane-wave PAW DFT code. That relaxed the cell's atoms again at its volume, to 0.003 eV/Å, and found its force constants by perturbation theory, at 500 eV and Γ. They were interpolated to 4×4×4 wavevectors, with the long-ranged forces of the Born charges. A mode's diffusivity sums its couplings to the others by the heat flux, and we gave that sum's delta function a Gaussian's standard deviation of 1 meV, which is four spacings of the lower half of the modes. The modes have Bose–Einstein statistics, and the structure is frozen at every temperature. Anharmonicity, the long free paths of sound waves, any electrons' heat and a film's interfaces are left out.", "known_error": "It usually reads low, and it failed its check on films. For about 55 bulk oxide glasses at room temperature, it gave a median 0.8 of the measured value, and 0.65 to 1.1 for eight in ten. About a quarter of those were measured as diffusivities, which we multiplied by our own heat capacities. For 19 oxide and nitride films the median was 0.8 too, but that range was 0.5 to 1.6, and it predicted the changes between one laboratory's films no better than assuming none. In–Zn and In–Ga–Zn oxides read 0.45 to 0.75, and no oxide of Hf or Zr could be checked. Other temperatures are nearly unchecked, and the cold values can be much lower still, as Si₃N₄'s was at 100 K.", "at_300_k_w_per_m_k": 0.712, "along_x_y_and_z_at_300_k_w_per_m_k": [0.725, 0.71, 0.702], "by_temperature_w_per_m_k": {"100 K": 0.377, "150 K": 0.509, "200 K": 0.602, "250 K": 0.667, "300 K": 0.712, "400 K": 0.768, "500 K": 0.799, "600 K": 0.817}}, "dielectric_response": {"method": "Perturbation theory in r²SCAN+rVV10 by our DFT code, on a shifted 2×2×2 mesh, with the ions' part from the harmonic modes at Γ. One soft mode can dominate that part in a cell.", "known_error": "These weren't themselves checked against measurements. In 356 oxide cells both constants were a median 2% above those of a method in VASP, whose static constant erred by about 25% against measured oxides. That one was 1.6 to 1.8 times too high for five of nine films with much La or Zr, and only 0.4 to 0.6 of the four highest measured constants, those of Nb₂O₅, SrTa₂O₆, LaLuO₃ and a bismuth borate.", "electronic_dielectric_constant": 3.81, "static_dielectric_constant": 17.4, "mean_born_charges_e": {"Al": 2.76, "Hf": 4.67, "La": 4.06, "O": -2.38}}, "run_times": ["r²SCAN+rVV10 relaxation, perturbation theory with a field and Allen–Feldman sums in our DFT code (100 atoms): 673 s on 16 vCPUs (AMD EPYC)."]}